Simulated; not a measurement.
{"formula": "AgAlO2", "space_group": "Pna2_1", "property": "point defect", "of": {"defect": "Ag vacancy"}, "method": {"name": "r²SCAN supercell at one k-point, searched from several starting structures in PBEsol, corrected for its size, and set against HSE06's band edges", "program": "VASP 6.6.1, with our DFT code for the band edges and the permittivity, and pydefect 0.10.1 for the correction", "known_error": "This sort of defect wasn't checked systematically, but donors' levels deeper than 0.1 eV were 0.4 eV from measured ones on average, and anion vacancies' 0.6 eV, and localised holes were up to 0.8 eV too deep; formation energies were 0.5 eV off for Schottky and Frenkel pairs, nearly all in halides, and a like calculation of neutral oxygen vacancies was 0.8 eV off."}, "notes": ["Charges from +1 to −1 were calculated, in a supercell of 64 atoms whose images lie 10.3 Å apart. There, at one mean-value k-point, away from Γ, VASP relaxed six defect structures with PBEsol, and then, with r²SCAN, the best at each charge that the defect held. A relaxation stops, often at its first step in the second functional, once it is predicted to gain under 4 meV more in the first or 8 meV in the second, and that gain is counted. One that runs out of steps may have up to 50 meV left. The size correction (after Kumagai and Oba) uses a static permittivity of 7.6 to 9.8 by axis.", "The remaining notes are on the crystal's structure and ground state.", "A real form can lie above another if it is made at high pressure or temperature. DFT can also misrank two forms, as r²SCAN puts rutile above anatase, and hcp Co above bcc.", "r²SCAN puts Cu's and Ag's filled d levels too high, so such a compound's gap is typically 0.8 to 1.5 eV too narrow, and can close."], "caution": "Some of these results are doubtful; see the notes after them.", "structure": {"cell": {"a": 5.395, "b": 6.97, "c": 5.417}, "sites": [["Ag", "4a", 0.053, 0.135, 0], ["Al", "4a", 0.0643, 0.6245, -0.0002], ["O", "4a", 0.0313, 0.5682, 0.3145], ["O", "4a", 0.1217, 0.1735, 0.4355]], "relaxed_in": "r²SCAN", "starting_structure": "a measured one from the Crystallography Open Database"}, "values": {"host_band_gap_eV": 2.39, "stable_charges": [0, -1], "further_charges_may_be_stable": true, "transition_levels": [{"charges": "0/-1", "above_valence_band_eV": 1.2, "below_conduction_band_eV": 1.19, "kind": "hole localised at the defect"}], "formation_energy_with_fermi_level_at_valence_band_top_eV": {"0": 1.04, "-1": 2.24}, "formation_energy_with_fermi_level_in_mid_gap_eV": 1.04, "growth_for_these_energies": {"chemical_potentials_from_elements_at_0_K_eV": {"Ag": -0.07}, "in_equilibrium_with": ["the phases into which the crystal would decompose, in its place", "solid Al₂O₃ from the Materials Project", "solid Ag₃O from the Materials Project"]}, "unpaired_electrons": {"0": 1, "-1": 0}, "capture_of_a_carrier": {"charge_before": 0, "captures": "electron", "zero_phonon_line_eV": 1.19, "relaxation_energy_eV": 1.03, "mean_phonon_energy_meV": 53, "huang_rhys_factor": 19.3, "classical_barrier_to_nonradiative_capture_eV": 0.01, "emission_peak_if_radiative_eV": null, "emission_width_at_300_K_eV": null}}, "ground_state": {"method": "r²SCAN", "program": "our DFT code", "energy_above_hull_meV_per_atom": 83, "magnetic_order": "none"}, "notes_on_the_results": {"notes": ["Aligned by the mean electrostatic potential, HSE06's valence-band top lies 0.87 eV below r²SCAN's, and its conduction-band bottom 0.27 eV above r²SCAN's, whose gap is 1.25 eV with the supercell's settings. Unless it is said below, a deep level stays put while those edges move, so its depth changes by that edge's shift.", "At the level (0/−1) the hole is localised on a single Ag (one with 4 O neighbours). Its energy is taken from the orbital that it empties, in the distorted cell with that orbital filled, since r²SCAN would spread it out, and moves with the valence-band top from r²SCAN to HSE06. It isn't known whether the defect can turn positive, since no starting structure put a second hole into the first one's distortion.", "At a charge of −1, its 4 nearest O (at first 2.34 to 2.50 Å away) move about 0.1 Å outwards. At a charge of 0 the defect has the localised hole. 66% of its orbital is on one Ag, with 18% in all on two O nearby. The Ag's 4 bonds to O, of 2.37 to 2.51 Å, change by between −0.16 and +0.03 Å. The Ag moves 0.23 Å relative to those neighbours.", "By these energies the crystal can't form from O₂ at 1000 K and 1 bar (−1.10 eV for O), so, of the growths that its competing phases allow, the one that needs the least of that gas is taken, whether or not it is the best. These energies put the crystal 24 meV per atom above its competing phases of other formulas, which is within the functional's error, so it is taken as level with them, which narrows the chemical potentials' range or fixes them.", "At a charge of 0 the defect can capture an electron from the conduction-band bottom, which frees 1.19 eV. The atoms then move, by 5.1 amu^½ Å in mass-weighted distance, and give 1.03 eV to phonons, so the emission peaks at 0.16 eV. Of that relaxation, 0.30 eV is the correction for the cell's size, mostly for the ions' polarisation beyond it. The motion and its forces are only those within the cell. By the forces that set off that motion, the phonons' mean energy is 53 meV, and so the Huang–Rhys factor is 19. That makes the band 0.55 eV wide at half its height in the cold, and 0.63 eV at 300 K. The two states' parabolas cross 0.01 eV up, which is the classical barrier to capture without light. Any error in HSE06's gap passes into these energies. Stiff modes rule the phonons' mean energy, so the Huang–Rhys factor is a lower bound. By these energies so much of what the capture frees goes to phonons that it would hardly give light, so its peak and width are only for information. In our tests in GaN, this method's emission peaks were 0.15 to 0.9 eV too low.", "By this method a hole also traps itself in the perfect crystal, by 0.63 eV, so no more than the rest of its depth binds it to the defect.", "With the Fermi level less than 0.15 eV below the conduction-band bottom its energy is below zero, so it would form until it had pushed the Fermi level back.", "The remaining notes are on the crystal's structure and ground state.", "The crystal lies 83 meV per atom above another structure of this formula, a measured one (COD 1509232) in space group P6_3/mmc."]}, "run_times": {"this_property": ["Our DFT code, r²SCAN single point (16 atoms, 54 k-points): 9 s on 4 vCPUs (AMD EPYC).", "Our DFT code, HSE06 single point (16 atoms, 90 k-points): 58 s on 16 vCPUs (AMD EPYC).", "Our DFT code, r²SCAN single point with band energies (16 atoms, 108 k-points, bands at 4 k-points): 19 s on 4 vCPUs (AMD EPYC).", "Our DFT code, r²SCAN DFPT Γ-point phonons, permittivity and Born charges with their ground state (16 atoms, 96 k-points, further k-points of its own for the field's response): 84 s on 16 vCPUs (AMD EPYC).", "pydefect, finite-size charge corrections, 13 runs: 2 to 3 s each on 4 vCPUs (AMD EPYC), summing to 34 s.", "Its runs, timed or not, include those on the perfect crystal, and any on an element, but not those behind its hull of competing phases."]}}